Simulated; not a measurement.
{"series": "exchange with a surface group, as the reaction changes (crystal: 4H-SiC; face: (000-1) with bilayer steps; cover of the other sites: H; at a surface Si atom at a step's edge)", "what_changes": "the reaction", "about": "These values are gathered from the members' own records, and the series may have further members that aren't given here. A pair of members is compared in the methods that have both. The methods disagree on it if two put it in opposite orders, each by more than any stated margin, and it's otherwise too close to tell if one is within that margin. Signs are counted likewise. A percentage is null where the mean size is within the margin. Agreement between methods doesn't show that they're right.", "quantities": [{"quantity": "the barrier from the lowest earlier minimum on the surface to the saddle, in eV", "methods_and_checks": ["Plane-wave PAW DFT on slabs in the DFT code, with no zero-point terms. A learned potential proposed the structures, r²SCAN+rVV10 converged them, and any other method is a single point on those. This sort of step hasn't been checked against measurements. Where 17 of our saddles' energies from the gas were set against experiments, mostly for small molecules on silicon and metals, r²SCAN+rVV10 was off by 0.38 eV on average (70% of their mean size), and too low in 16. On the same structures the error was 0.30 eV (55%) in rev-vdW-DF2, 0.28 eV (51%) in RPBE. RPBE has no dispersion term, so can put a state that dispersion binds, as it does a large adsorbed molecule, far too high. The methods' agreement is therefore also counted without it. A value “on a cluster” is a hybrid's on the slab, corrected to the named method on a cluster that is cut from it, and so isn't independent of that hybrid's."], "members": [{"member": "Al(CH₃)₃(g) + H* → Al(CH₃)₂* + CH₄(g)", "r²SCAN+rVV10": 1.8, "CCSD(T) on a cluster": 2.06, "HSE06-D3(BJ)": 1.83, "rev-vdW-DF2": 1.75, "RPBE": 1.87, "ωB97M-V": 2.1}, {"member": "CH₄(g) + H* → CH₃* + H₂(g)", "r²SCAN+rVV10": 3.54, "CCSD(T) on a cluster": 3.85, "HSE06-D3(BJ)": 3.59, "rev-vdW-DF2": 3.48, "RPBE": 3.66, "ωB97M-V": 3.79}, {"member": "NH₃(g) + H* → NH₂* + H₂(g)", "r²SCAN+rVV10": 2.56, "CCSD(T) on a cluster": 2.84, "HSE06-D3(BJ)": 2.61, "rev-vdW-DF2": 2.5, "RPBE": 2.71, "ωB97M-V": 2.77}, {"member": "SiH₂Cl₂(g) + H* → SiH₂Cl* + HCl(g)", "note": "Its own record lists a doubt.", "r²SCAN+rVV10": 2.45, "CCSD(T) on a cluster": 2.86, "HSE06-D3(BJ)": 2.45, "rev-vdW-DF2": 2.32, "RPBE": 2.59, "ωB97M-V": 2.81}, {"member": "SiH₄(g) + H* → SiH₃* + H₂(g)", "r²SCAN+rVV10": 2.32, "CCSD(T) on a cluster": 2.54, "HSE06-D3(BJ)": 2.36, "rev-vdW-DF2": 2.2, "RPBE": 2.23, "ωB97M-V": 2.48}], "agreement": {"margin": 0.03, "all methods but CCSD(T) on a cluster and RPBE": {"on_each_member's_sign": {"agree": 5, "disagree": 0}, "on_each_pair's_order": {"agree": 9, "disagree": 1}}, "all methods": {"on_each_member's_sign": {"agree": 5, "disagree": 0}, "on_each_pair's_order": {"agree": 9, "disagree": 1}}, "HSE06-D3(BJ) against r²SCAN+rVV10": {"on_each_member's_sign": {"agree": 5, "disagree": 0}, "on_each_pair's_order": {"agree": 10, "disagree": 0}, "mean_difference": 0.034, "mean_absolute_difference_as_percent_of_the_mean_size": 1.3, "mean_absolute_difference_in_changes_between_members_as_percent_of_their_mean_size": 3.2}, "rev-vdW-DF2 against r²SCAN+rVV10": {"on_each_member's_sign": {"agree": 5, "disagree": 0}, "on_each_pair's_order": {"agree": 10, "disagree": 0}, "mean_difference": -0.084, "mean_absolute_difference_as_percent_of_the_mean_size": 3.3, "mean_absolute_difference_in_changes_between_members_as_percent_of_their_mean_size": 5.9}, "ωB97M-V against r²SCAN+rVV10": {"on_each_member's_sign": {"agree": 5, "disagree": 0}, "on_each_pair's_order": {"agree": 9, "disagree": 1}, "mean_difference": 0.256, "mean_absolute_difference_as_percent_of_the_mean_size": 10.1, "mean_absolute_difference_in_changes_between_members_as_percent_of_their_mean_size": 13.2}, "CCSD(T) on a cluster against r²SCAN+rVV10": {"on_each_member's_sign": {"agree": 5, "disagree": 0}, "on_each_pair's_order": {"agree": 9, "disagree": 0, "too_close_to_tell": 1}, "mean_difference": 0.296, "mean_absolute_difference_as_percent_of_the_mean_size": 11.7, "mean_absolute_difference_in_changes_between_members_as_percent_of_their_mean_size": 11.6}, "RPBE against r²SCAN+rVV10": {"on_each_member's_sign": {"agree": 5, "disagree": 0}, "on_each_pair's_order": {"agree": 10, "disagree": 0}, "mean_difference": 0.078, "mean_absolute_difference_as_percent_of_the_mean_size": 4.5, "mean_absolute_difference_in_changes_between_members_as_percent_of_their_mean_size": 14.8}}}, {"quantity": "the largest rise on the whole way from the reactants to the products, any desorption included, in eV", "methods_and_checks": ["Plane-wave PAW DFT on slabs in the DFT code, with no zero-point terms. A learned potential proposed the structures, r²SCAN+rVV10 converged them, and any other method is a single point on those. This sort of step hasn't been checked against measurements. Where 17 of our saddles' energies from the gas were set against experiments, mostly for small molecules on silicon and metals, r²SCAN+rVV10 was off by 0.38 eV on average (70% of their mean size), and too low in 16. On the same structures the error was 0.30 eV (55%) in rev-vdW-DF2, 0.28 eV (51%) in RPBE. RPBE has no dispersion term, so can put a state that dispersion binds, as it does a large adsorbed molecule, far too high. The methods' agreement is therefore also counted without it. A value “on a cluster” is a hybrid's on the slab, corrected to the named method on a cluster that is cut from it, and so isn't independent of that hybrid's."], "members": [{"member": "Al(CH₃)₃(g) + H* → Al(CH₃)₂* + CH₄(g)", "r²SCAN+rVV10": 1.8, "CCSD(T) on a cluster": 2.06, "HSE06-D3(BJ)": 1.83, "rev-vdW-DF2": 1.75, "RPBE": 2.0, "ωB97M-V": 2.1}, {"member": "CH₄(g) + H* → CH₃* + H₂(g)", "r²SCAN+rVV10": 3.54, "CCSD(T) on a cluster": 3.85, "HSE06-D3(BJ)": 3.59, "rev-vdW-DF2": 3.48, "RPBE": 3.75, "ωB97M-V": 3.79}, {"member": "NH₃(g) + H* → NH₂* + H₂(g)", "r²SCAN+rVV10": 2.56, "CCSD(T) on a cluster": 2.84, "HSE06-D3(BJ)": 2.61, "rev-vdW-DF2": 2.5, "RPBE": 2.74, "ωB97M-V": 2.77}, {"member": "SiH₂Cl₂(g) + H* → SiH₂Cl* + HCl(g)", "note": "Its own record lists a doubt.", "r²SCAN+rVV10": 2.45, "CCSD(T) on a cluster": 2.86, "HSE06-D3(BJ)": 2.45, "rev-vdW-DF2": 2.32, "RPBE": 2.77, "ωB97M-V": 2.81}, {"member": "SiH₄(g) + H* → SiH₃* + H₂(g)", "r²SCAN+rVV10": 2.32, "CCSD(T) on a cluster": 2.54, "HSE06-D3(BJ)": 2.36, "rev-vdW-DF2": 2.2, "RPBE": 2.35, "ωB97M-V": 2.48}], "agreement": {"margin": 0.03, "all methods but CCSD(T) on a cluster and RPBE": {"on_each_member's_sign": {"agree": 5, "disagree": 0}, "on_each_pair's_order": {"agree": 9, "disagree": 1}}, "all methods": {"on_each_member's_sign": {"agree": 5, "disagree": 0}, "on_each_pair's_order": {"agree": 9, "disagree": 1}}, "HSE06-D3(BJ) against r²SCAN+rVV10": {"on_each_member's_sign": {"agree": 5, "disagree": 0}, "on_each_pair's_order": {"agree": 10, "disagree": 0}, "mean_difference": 0.034, "mean_absolute_difference_as_percent_of_the_mean_size": 1.3, "mean_absolute_difference_in_changes_between_members_as_percent_of_their_mean_size": 3.2}, "rev-vdW-DF2 against r²SCAN+rVV10": {"on_each_member's_sign": {"agree": 5, "disagree": 0}, "on_each_pair's_order": {"agree": 10, "disagree": 0}, "mean_difference": -0.084, "mean_absolute_difference_as_percent_of_the_mean_size": 3.3, "mean_absolute_difference_in_changes_between_members_as_percent_of_their_mean_size": 5.9}, "ωB97M-V against r²SCAN+rVV10": {"on_each_member's_sign": {"agree": 5, "disagree": 0}, "on_each_pair's_order": {"agree": 9, "disagree": 1}, "mean_difference": 0.256, "mean_absolute_difference_as_percent_of_the_mean_size": 10.1, "mean_absolute_difference_in_changes_between_members_as_percent_of_their_mean_size": 13.2}, "CCSD(T) on a cluster against r²SCAN+rVV10": {"on_each_member's_sign": {"agree": 5, "disagree": 0}, "on_each_pair's_order": {"agree": 9, "disagree": 0, "too_close_to_tell": 1}, "mean_difference": 0.296, "mean_absolute_difference_as_percent_of_the_mean_size": 11.7, "mean_absolute_difference_in_changes_between_members_as_percent_of_their_mean_size": 11.6}, "RPBE against r²SCAN+rVV10": {"on_each_member's_sign": {"agree": 5, "disagree": 0}, "on_each_pair's_order": {"agree": 9, "disagree": 0, "too_close_to_tell": 1}, "mean_difference": 0.188, "mean_absolute_difference_as_percent_of_the_mean_size": 7.4, "mean_absolute_difference_in_changes_between_members_as_percent_of_their_mean_size": 16.4}}}, {"quantity": "the saddle's energy from the gas, in eV", "methods_and_checks": ["Plane-wave PAW DFT on slabs in the DFT code, with no zero-point terms. A learned potential proposed the structures, r²SCAN+rVV10 converged them, and any other method is a single point on those. This sort of step hasn't been checked against measurements. Where 17 of our saddles' energies from the gas were set against experiments, mostly for small molecules on silicon and metals, r²SCAN+rVV10 was off by 0.38 eV on average (70% of their mean size), and too low in 16. On the same structures the error was 0.30 eV (55%) in rev-vdW-DF2, 0.28 eV (51%) in RPBE. RPBE has no dispersion term, so can put a state that dispersion binds, as it does a large adsorbed molecule, far too high. The methods' agreement is therefore also counted without it. A value “on a cluster” is a hybrid's on the slab, corrected to the named method on a cluster that is cut from it, and so isn't independent of that hybrid's."], "members": [{"member": "Al(CH₃)₃(g) + H* → Al(CH₃)₂* + CH₄(g)", "r²SCAN+rVV10": 1.08, "CCSD(T) on a cluster": 1.3, "HSE06-D3(BJ)": 0.95, "rev-vdW-DF2": 1.08, "RPBE": 2.0, "ωB97M-V": 1.34}, {"member": "CH₄(g) + H* → CH₃* + H₂(g)", "r²SCAN+rVV10": 3.39, "CCSD(T) on a cluster": 3.67, "HSE06-D3(BJ)": 3.4, "rev-vdW-DF2": 3.33, "RPBE": 3.75, "ωB97M-V": 3.62}, {"member": "NH₃(g) + H* → NH₂* + H₂(g)", "r²SCAN+rVV10": 2.34, "CCSD(T) on a cluster": 2.6, "HSE06-D3(BJ)": 2.37, "rev-vdW-DF2": 2.29, "RPBE": 2.74, "ωB97M-V": 2.53}, {"member": "SiH₂Cl₂(g) + H* → SiH₂Cl* + HCl(g)", "note": "Its own record lists a doubt.", "r²SCAN+rVV10": 2.09, "CCSD(T) on a cluster": 2.43, "HSE06-D3(BJ)": 1.92, "rev-vdW-DF2": 1.95, "RPBE": 2.77, "ωB97M-V": 2.37}, {"member": "SiH₄(g) + H* → SiH₃* + H₂(g)", "r²SCAN+rVV10": 2.13, "CCSD(T) on a cluster": 2.29, "HSE06-D3(BJ)": 2.06, "rev-vdW-DF2": 1.99, "RPBE": 2.35, "ωB97M-V": 2.22}], "agreement": {"margin": 0.03, "all methods but CCSD(T) on a cluster and RPBE": {"on_each_member's_sign": {"agree": 5, "disagree": 0}, "on_each_pair's_order": {"agree": 9, "disagree": 1}}, "all methods": {"on_each_member's_sign": {"agree": 5, "disagree": 0}, "on_each_pair's_order": {"agree": 8, "disagree": 1, "too_close_to_tell": 1}}, "HSE06-D3(BJ) against r²SCAN+rVV10": {"on_each_member's_sign": {"agree": 5, "disagree": 0}, "on_each_pair's_order": {"agree": 10, "disagree": 0}, "mean_difference": -0.066, "mean_absolute_difference_as_percent_of_the_mean_size": 3.7, "mean_absolute_difference_in_changes_between_members_as_percent_of_their_mean_size": 11.1}, "rev-vdW-DF2 against r²SCAN+rVV10": {"on_each_member's_sign": {"agree": 5, "disagree": 0}, "on_each_pair's_order": {"agree": 10, "disagree": 0}, "mean_difference": -0.078, "mean_absolute_difference_as_percent_of_the_mean_size": 3.5, "mean_absolute_difference_in_changes_between_members_as_percent_of_their_mean_size": 7.6}, "ωB97M-V against r²SCAN+rVV10": {"on_each_member's_sign": {"agree": 5, "disagree": 0}, "on_each_pair's_order": {"agree": 9, "disagree": 1}, "mean_difference": 0.21, "mean_absolute_difference_as_percent_of_the_mean_size": 9.5, "mean_absolute_difference_in_changes_between_members_as_percent_of_their_mean_size": 9.2}, "CCSD(T) on a cluster against r²SCAN+rVV10": {"on_each_member's_sign": {"agree": 5, "disagree": 0}, "on_each_pair's_order": {"agree": 9, "disagree": 1}, "mean_difference": 0.252, "mean_absolute_difference_as_percent_of_the_mean_size": 11.4, "mean_absolute_difference_in_changes_between_members_as_percent_of_their_mean_size": 8.6}, "RPBE against r²SCAN+rVV10": {"on_each_member's_sign": {"agree": 5, "disagree": 0}, "on_each_pair's_order": {"agree": 8, "disagree": 1, "too_close_to_tell": 1}, "mean_difference": 0.516, "mean_absolute_difference_as_percent_of_the_mean_size": 23.4, "mean_absolute_difference_in_changes_between_members_as_percent_of_their_mean_size": 35.3}}}, {"quantity": "the adsorption energy, in eV", "methods_and_checks": ["Plane-wave PAW DFT on slabs in the DFT code, with no zero-point terms. A learned potential proposed the structures, r²SCAN+rVV10 converged them, and any other method is a single point on those. This sort of step hasn't been checked against measurements. Where 17 of our saddles' energies from the gas were set against experiments, mostly for small molecules on silicon and metals, r²SCAN+rVV10 was off by 0.38 eV on average (70% of their mean size), and too low in 16. On the same structures the error was 0.30 eV (55%) in rev-vdW-DF2, 0.28 eV (51%) in RPBE. RPBE has no dispersion term, so can put a state that dispersion binds, as it does a large adsorbed molecule, far too high. The methods' agreement is therefore also counted without it. A value “on a cluster” is a hybrid's on the slab, corrected to the named method on a cluster that is cut from it, and so isn't independent of that hybrid's."], "members": [{"member": "Al(CH₃)₃(g) + H* → Al(CH₃)₂* + CH₄(g)", "r²SCAN+rVV10": -0.72, "CCSD(T) on a cluster": -0.76, "HSE06-D3(BJ)": -0.88, "rev-vdW-DF2": -0.68, "RPBE": 0.13, "ωB97M-V": -0.77}, {"member": "CH₄(g) + H* → CH₃* + H₂(g)", "r²SCAN+rVV10": -0.14, "CCSD(T) on a cluster": -0.18, "HSE06-D3(BJ)": -0.19, "rev-vdW-DF2": -0.15, "RPBE": 0.09, "ωB97M-V": -0.18}, {"member": "NH₃(g) + H* → NH₂* + H₂(g)", "r²SCAN+rVV10": -0.21, "CCSD(T) on a cluster": -0.24, "HSE06-D3(BJ)": -0.24, "rev-vdW-DF2": -0.21, "RPBE": 0.03, "ωB97M-V": -0.23}, {"member": "SiH₂Cl₂(g) + H* → SiH₂Cl* + HCl(g)", "note": "Its own record lists a doubt.", "r²SCAN+rVV10": -0.35, "CCSD(T) on a cluster": -0.44, "HSE06-D3(BJ)": -0.52, "rev-vdW-DF2": -0.36, "RPBE": 0.18, "ωB97M-V": -0.44}, {"member": "SiH₄(g) + H* → SiH₃* + H₂(g)", "r²SCAN+rVV10": -0.2, "CCSD(T) on a cluster": -0.25, "HSE06-D3(BJ)": -0.3, "rev-vdW-DF2": -0.21, "RPBE": 0.13, "ωB97M-V": -0.26}], "agreement": {"margin": 0.03, "all methods but CCSD(T) on a cluster and RPBE": {"on_each_member's_sign": {"agree": 5, "disagree": 0}, "on_each_pair's_order": {"agree": 9, "disagree": 0, "too_close_to_tell": 1}}, "all methods": {"on_each_member's_sign": {"agree": 0, "disagree": 4, "too_close_to_tell": 1}, "on_each_pair's_order": {"agree": 2, "disagree": 7, "too_close_to_tell": 1}}, "HSE06-D3(BJ) against r²SCAN+rVV10": {"on_each_member's_sign": {"agree": 5, "disagree": 0}, "on_each_pair's_order": {"agree": 9, "disagree": 0, "too_close_to_tell": 1}, "mean_difference": -0.102, "mean_absolute_difference_as_percent_of_the_mean_size": 31.5, "mean_absolute_difference_in_changes_between_members_as_percent_of_their_mean_size": 29.8}, "rev-vdW-DF2 against r²SCAN+rVV10": {"on_each_member's_sign": {"agree": 5, "disagree": 0}, "on_each_pair's_order": {"agree": 9, "disagree": 0, "too_close_to_tell": 1}, "mean_difference": 0.002, "mean_absolute_difference_as_percent_of_the_mean_size": 4.3, "mean_absolute_difference_in_changes_between_members_as_percent_of_their_mean_size": 8.4}, "ωB97M-V against r²SCAN+rVV10": {"on_each_member's_sign": {"agree": 5, "disagree": 0}, "on_each_pair's_order": {"agree": 9, "disagree": 0, "too_close_to_tell": 1}, "mean_difference": -0.052, "mean_absolute_difference_as_percent_of_the_mean_size": 16.0, "mean_absolute_difference_in_changes_between_members_as_percent_of_their_mean_size": 12.2}, "CCSD(T) on a cluster against r²SCAN+rVV10": {"on_each_member's_sign": {"agree": 5, "disagree": 0}, "on_each_pair's_order": {"agree": 9, "disagree": 0, "too_close_to_tell": 1}, "mean_difference": -0.05, "mean_absolute_difference_as_percent_of_the_mean_size": 15.4, "mean_absolute_difference_in_changes_between_members_as_percent_of_their_mean_size": 9.9}, "RPBE against r²SCAN+rVV10": {"on_each_member's_sign": {"agree": 0, "disagree": 4, "too_close_to_tell": 1}, "on_each_pair's_order": {"agree": 2, "disagree": 6, "too_close_to_tell": 2}, "mean_difference": 0.436, "mean_absolute_difference_as_percent_of_the_mean_size": 134.6, "mean_absolute_difference_in_changes_between_members_as_percent_of_their_mean_size": 116.8}}}, {"quantity": "the reaction energy, in eV", "methods_and_checks": ["Plane-wave PAW DFT on slabs in the DFT code, with no zero-point terms. A learned potential proposed the structures, r²SCAN+rVV10 converged them, and any other method is a single point on those. This sort of step hasn't been checked against measurements. Where 17 of our saddles' energies from the gas were set against experiments, mostly for small molecules on silicon and metals, r²SCAN+rVV10 was off by 0.38 eV on average (70% of their mean size), and too low in 16. On the same structures the error was 0.30 eV (55%) in rev-vdW-DF2, 0.28 eV (51%) in RPBE. RPBE has no dispersion term, so can put a state that dispersion binds, as it does a large adsorbed molecule, far too high. The methods' agreement is therefore also counted without it. A value “on a cluster” is a hybrid's on the slab, corrected to the named method on a cluster that is cut from it, and so isn't independent of that hybrid's."], "members": [{"member": "Al(CH₃)₃(g) + H* → Al(CH₃)₂* + CH₄(g)", "r²SCAN+rVV10": -0.15, "CCSD(T) on a cluster": -0.21, "HSE06-D3(BJ)": -0.35, "rev-vdW-DF2": -0.19, "RPBE": 0.25, "ωB97M-V": -0.13}, {"member": "CH₄(g) + H* → CH₃* + H₂(g)", "r²SCAN+rVV10": 0.37, "CCSD(T) on a cluster": 0.36, "HSE06-D3(BJ)": 0.37, "rev-vdW-DF2": 0.35, "RPBE": 0.69, "ωB97M-V": 0.35}, {"member": "NH₃(g) + H* → NH₂* + H₂(g)", "r²SCAN+rVV10": -0.38, "CCSD(T) on a cluster": -0.37, "HSE06-D3(BJ)": -0.3, "rev-vdW-DF2": -0.34, "RPBE": 0.0, "ωB97M-V": -0.37}, {"member": "SiH₂Cl₂(g) + H* → SiH₂Cl* + HCl(g)", "note": "Its own record lists a doubt.", "r²SCAN+rVV10": 0.92, "CCSD(T) on a cluster": 0.85, "HSE06-D3(BJ)": 0.65, "rev-vdW-DF2": 0.82, "RPBE": 1.17, "ωB97M-V": 0.89}, {"member": "SiH₄(g) + H* → SiH₃* + H₂(g)", "r²SCAN+rVV10": 0.21, "CCSD(T) on a cluster": 0.22, "HSE06-D3(BJ)": 0.07, "rev-vdW-DF2": 0.16, "RPBE": 0.52, "ωB97M-V": 0.26}], "agreement": {"margin": 0.03, "all methods but CCSD(T) on a cluster and RPBE": {"on_each_member's_sign": {"agree": 5, "disagree": 0}, "on_each_pair's_order": {"agree": 9, "disagree": 1}}, "all methods": {"on_each_member's_sign": {"agree": 3, "disagree": 1, "too_close_to_tell": 1}, "on_each_pair's_order": {"agree": 9, "disagree": 1}}, "HSE06-D3(BJ) against r²SCAN+rVV10": {"on_each_member's_sign": {"agree": 5, "disagree": 0}, "on_each_pair's_order": {"agree": 9, "disagree": 1}, "mean_difference": -0.106, "mean_absolute_difference_as_percent_of_the_mean_size": 34.0, "mean_absolute_difference_in_changes_between_members_as_percent_of_their_mean_size": 28.8}, "rev-vdW-DF2 against r²SCAN+rVV10": {"on_each_member's_sign": {"agree": 5, "disagree": 0}, "on_each_pair's_order": {"agree": 10, "disagree": 0}, "mean_difference": -0.034, "mean_absolute_difference_as_percent_of_the_mean_size": 12.3, "mean_absolute_difference_in_changes_between_members_as_percent_of_their_mean_size": 9.9}, "ωB97M-V against r²SCAN+rVV10": {"on_each_member's_sign": {"agree": 5, "disagree": 0}, "on_each_pair's_order": {"agree": 10, "disagree": 0}, "mean_difference": 0.006, "mean_absolute_difference_as_percent_of_the_mean_size": 6.4, "mean_absolute_difference_in_changes_between_members_as_percent_of_their_mean_size": 6.4}, "CCSD(T) on a cluster against r²SCAN+rVV10": {"on_each_member's_sign": {"agree": 5, "disagree": 0}, "on_each_pair's_order": {"agree": 10, "disagree": 0}, "mean_difference": -0.024, "mean_absolute_difference_as_percent_of_the_mean_size": 7.9, "mean_absolute_difference_in_changes_between_members_as_percent_of_their_mean_size": 7.4}, "RPBE against r²SCAN+rVV10": {"on_each_member's_sign": {"agree": 3, "disagree": 1, "too_close_to_tell": 1}, "on_each_pair's_order": {"agree": 10, "disagree": 0}, "mean_difference": 0.332, "mean_absolute_difference_as_percent_of_the_mean_size": 81.8, "mean_absolute_difference_in_changes_between_members_as_percent_of_their_mean_size": 11.9}}}]}